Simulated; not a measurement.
{"formula": "Cs2GeO3", "space_group": "P2_1/c", "property": "Bader charges", "method": {"name": "r²SCAN, with Bader's analysis of the density", "program": "our DFT code", "known_error": "In our tests on over 100 crystals, our DFT code's and VASP's mean charges of an element differed by 0.01 e in the median, and by about 0.3 e at most, in perchlorates, where our DFT code's match a calculation with all the electrons."}, "notes": ["A Bader charge is not an oxidation state: in a salt it's usually smaller, and in an alloy it also counts how the atoms share the space.", "Our own script averages the atoms' charges, and gives any maximum of the density on a bond between two like atoms of a non-metal or metalloid to those atoms.", "The remaining notes are on the crystal's structure and ground state.", "The gap in r²SCAN is typically 20 to 30% too narrow, by our tests."], "structure": {"cell": {"a": 6.987, "b": 14.222, "c": 17.476, "beta": 108.01}, "sites": [["Cs", "4e", -0.0051, 0.1087, 0.4158], ["Cs", "4e", 0.1112, 0.1224, 0.8634], ["Cs", "4e", 0.1261, 0.691, 0.3042], ["Cs", "4e", 0.2801, 0.5868, 0.5298], ["Cs", "4e", 0.3499, 0.5119, 0.7818], ["Cs", "4e", 0.4479, 0.6572, 0.9906], ["Ge", "4e", 0.1616, 0.1301, 0.6347], ["Ge", "4e", 0.2693, 0.151, 0.1036], ["Ge", "4e", 0.4547, 0.244, 0.2834], ["O", "4e", 0.068, 0.5962, 0.8566], ["O", "4e", 0.1062, 0.0622, 0.1109], ["O", "4e", 0.1202, 0.2423, 0.5825], ["O", "4e", 0.2744, 0.0551, 0.5837], ["O", "4e", 0.2978, 0.7296, 0.6644], ["O", "4e", 0.306, 0.1947, 0.3359], ["O", "4e", 0.3297, 0.15, 0.7354], ["O", "4e", 0.3978, 0.1357, 0.0346], ["O", "4e", 0.4573, 0.1692, 0.2002]], "relaxed_in": "r²SCAN", "starting_structure": "a measured one from the Crystallography Open Database"}, "values": {"mean_charges_e": {"Cs": 0.85, "Ge": 2.38, "O": -1.36}, "mean_basin_volumes_Å3": {"Cs": 35.9, "Ge": 8.5, "O": 18.4}}, "ground_state": {"method": "r²SCAN", "program": "our DFT code", "energy_above_hull_meV_per_atom": 0, "magnetic_order": "none"}, "run_times": {"this_property": ["Our DFT code, r²SCAN single point with Bader charges (72 atoms, 36 k-points): 92 s on 16 vCPUs (AMD EPYC)."]}}